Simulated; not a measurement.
{"formula": "CsHgBeF6", "space_group": "C2", "property": "band gap", "method": {"name": "HSE06, without phonons or spin–orbit coupling, but for the values that name the coupling", "program": "dft", "known_error": "We have no test on such magnets, and in our tests on 44 magnetic insulators of 3d metals HSE06 missed the measured gap by 0.7 eV on average."}, "notes": ["Whether the gap is direct is judged in the zone of the magnetic cell, which is twice as large as the crystal's primitive cell and folds its bands.", "That is with the moments along c, and is only an estimate, since a magnet's band edges may be other states in the two methods.", "The remaining notes are on the crystal's structure and ground state.", "r²SCAN can choose the wrong magnetic order, or give one to a crystal that really has none."], "caution": "The crystal's structure or ground state is in some doubt; see the notes after the results.", "values": {"band_gap_eV": 1.99, "gap_type": "indirect", "least_direct_gap_eV": 2.06, "band_gap_with_spin_orbit_eV": 1.94, "sizes_of_the_largest_moments_within_atomic_spheres_μB": {"Hg": 0.33, "F": 0.17}}, "structure": {"cell": {"a": 5.449, "b": 9.202, "c": 6.35, "beta": 89.68}, "sites": [["Cs", "2a", 0, 0, 0], ["Hg", "2b", 0, 0.3037, 0.5], ["Be", "2b", 0, 0.6297, 0.5], ["F", "4c", 0.1836, 0.5307, 0.3853], ["F", "4c", 0.1531, 0.7288, 0.6525], ["F", "4c", 0.143, 0.302, 0.7884]], "relaxed_in": "r²SCAN", "starting_structure": "a calculated one from the Alexandria database"}, "ground_state": {"method": "r²SCAN", "program": "dft", "energy_above_hull_meV_per_atom": 39, "band_gap_eV": 0.76, "band_gap_with_spin_orbit_eV": 0.72, "magnetic_order": "antiferromagnetic"}, "notes_on_the_results": {"notes": ["The gap with spin–orbit coupling is HSE06's, less the 0.05 eV that the coupling takes from the gap in r²SCAN on this structure.", "The remaining notes are on the crystal's structure and ground state.", "The crystal's relaxation moved far from the starting structure."]}, "run_times": {"this_property": ["HSE06 single point with band energies (18 atoms, 24 k-points, bands at 5 k-points, spin-polarised): 84 s on 16 vCPUs (Intel Xeon)."]}}